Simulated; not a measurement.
{"formula": "VW2Mo", "space_group": "Fm-3m", "property": "plasma frequency and Fermi velocity", "method": {"name": "r²SCAN", "program": "The DFT code and BoltzTraP2 26.3.1", "known_error": "In our tests on 28 metals, its plasma frequencies missed the measured ones by 13% in the median and were mostly too high, most of all in the magnets Fe and FeSn, at 1.7 and 2.6 times the measured."}, "notes": ["BoltzTraP2 interpolated the bands from 286 irreducible k-points. The sums over the Fermi surface are at 300 K, without spin–orbit coupling. The plasma frequency is Drude's, unscreened. All electrons are taken to have one mean free path λ, which isn't calculated. Correlations that make electrons heavier are left out."], "caution": "The crystal's structure or ground state is in some doubt; see the notes after the results.", "structure": {"cell": {"a": 6.23}, "sites": [["V", "4a", 0, 0, 0], ["W", "8c", 0.25, 0.25, 0.25], ["Mo", "4b", 0.5, 0.5, 0.5]], "relaxed_in": "r²SCAN", "starting_structure": "a calculated one from the Alexandria database"}, "values": {"plasma_frequency_eV": 6.83, "rms_fermi_velocity_1e5_m_per_s": 7.89, "resistivity_times_mean_free_path_1e-16_ohm_m2": 9.11}, "ground_state": {"method": "r²SCAN", "program": "dft", "energy_above_hull_meV_per_atom": 17, "magnetic_order": "none"}, "notes_on_the_results": {"notes": ["On their own k-mesh, these sums have 0.43 states per eV and atom at the Fermi level.", "The remaining notes are on the crystal's structure and ground state.", "Another structure of this formula, one from OQMD in space group F-43m, lies 15 meV per atom below the crystal."]}, "run_times": {"this_property": ["r²SCAN single point with band energies, 5 runs (4 atoms, 9×9×9 k-mesh): from 5 s (bands at 56 k-points) to 15 s (bands at 320 k-points) on 4 vCPUs, summing to 45 s.", "BoltzTraP2, band interpolation and Boltzmann transport, 3 runs (4 atoms, 6 bands): from 10 s (120 irreducible k-points) to 14 s (286 irreducible k-points) on 4 vCPUs (AMD EPYC), summing to 35 s.", "Together these used 5.3 vCPU-minutes."]}}